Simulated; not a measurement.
{"formula": "V5Ni4Pt", "space_group": "P4/mmm", "property": "electric field gradients and quadrupole couplings", "method": {"name": "r²SCAN", "program": "our DFT code", "known_error": "These runs use our DFT code's usual PAW data, as the ground state did."}, "notes": ["The gradients are for atoms at rest. Vzz is the tensor's principal value of largest size. A coupling is the size of eQVzz/h, for the isotope's tabulated quadrupole moment Q (Stone, IAEA, INDC(NDS)-0833, 2021). A site's number counts its element's sites in the structure's order.", "Spin–orbit coupling is left out, which can move the gradients at and beside Pt. In our tests it moved some heavy elements' by next to nothing, and Bi's in Bi₂Se₃ by over half.", "We haven't compared a gradient at Pt with measurement, so the known error doesn't cover it.", "The gradients are those of the magnetic state, whose order, uneven filling of the orbitals or slight distortion can give a site a gradient or an asymmetry that the structure's symmetry forbids. Where it makes a site's atoms differ, the largest is given. An NQR line leaves out the hyperfine field of that order, which would split it.", "The remaining notes are on the crystal's structure and ground state.", "r²SCAN can give a metal moments that are too large, or that the real one lacks, and can choose the wrong order."], "values": {"sites": {"V1": {"Vzz_1e21_V_per_m2": 2.43, "asymmetry": 0.0, "isotope": "51V", "quadrupole_coupling_size_MHz": 3.06, "highest_NQR_line_MHz": 0.655}, "V2": {"Vzz_1e21_V_per_m2": 2.46, "asymmetry": 0.0, "isotope": "51V", "quadrupole_coupling_size_MHz": 3.1, "highest_NQR_line_MHz": 0.664}, "V3": {"Vzz_1e21_V_per_m2": 2.0, "asymmetry": 0.0, "isotope": "51V", "quadrupole_coupling_size_MHz": 2.51, "highest_NQR_line_MHz": 0.539}, "Ni1": {"Vzz_1e21_V_per_m2": -1.02, "asymmetry": 0.0, "isotope": "61Ni", "quadrupole_coupling_size_MHz": 3.98, "highest_NQR_line_MHz": 1.99}, "Ni2": {"Vzz_1e21_V_per_m2": -1.75, "asymmetry": 0.0, "isotope": "61Ni", "quadrupole_coupling_size_MHz": 6.87, "highest_NQR_line_MHz": 3.44}, "Pt": {"Vzz_1e21_V_per_m2": 7.44, "asymmetry": 0.0, "Vzz_axis": "along c"}}}, "structure": {"cell": {"a": 2.578, "c": 18.467}, "sites": [["V", "1a", 0, 0, 0], ["V", "2g", 0, 0, 0.1954], ["V", "2g", 0, 0, 0.3909], ["Ni", "2h", 0.5, 0.5, 0.0978], ["Ni", "2h", 0.5, 0.5, 0.2938], ["Pt", "1d", 0.5, 0.5, 0.5]], "relaxed_in": "r²SCAN", "starting_structure": "a calculated one from the Alexandria database"}, "ground_state": {"method": "r²SCAN", "program": "our DFT code", "energy_above_hull_meV_per_atom": 94, "magnetic_order": "antiferromagnetic", "kind_of_order_is_decided_in_this_method": false}, "notes_on_the_results": {"notes": ["By Löwdin's projections in our DFT code, Pt's d orbitals hold 8.86 electrons, and dxy + dx²−y² − (dxz + dyz)/2 − dz² is 0.00, with z along the axis of Vzz. These counts move charge from anions to cations, so they compare only between sites with like neighbours, and to about 0.03 electron. A positive imbalance makes Vzz more positive, but uneven p orbitals, which aren't counted, often outweigh it.", "The gradient at Pt is what is left of large parts that cancel.", "The gradient at Ni1 and Ni2 is less sure than the known error says. In our repeats of gradients over 0.3 × 10²¹ V/m² that passed our other checks, our DFT code's and VASP's sizes differed by over a quarter at 17 of 48 sites of Ni, against 4% of the sites of most other elements.", "At V1, V2, V3, Ni1 and Ni2, a coarser mesh of k-points may change the gradient by up to a quarter, or by 0.04 × 10²¹ V/m² where it is small."]}, "run_times": {"this_property": ["Our DFT code, r²SCAN single point with electric field gradients (20 atoms, 784 k-points, spin-polarised): 2.8 min on 16 vCPUs (Intel Xeon).", "Our DFT code, r²SCAN single point with electric field gradients on a coarser k-mesh as a check (20 atoms, 392 k-points, spin-polarised): 11 min on 4 vCPUs (Intel Xeon).", "Our DFT code, r²SCAN single point (20 atoms, 392 k-points, spin-polarised): 72 s on 16 vCPUs (AMD EPYC).", "Together these used 1.8 vCPU-hours."]}}